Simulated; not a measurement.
{"formula": "BaNi(SeO4)2", "space_group": "R-3", "property": "band gap", "method": {"name": "HSE06, without phonons or spin–orbit coupling", "program": "dft", "known_error": "In our tests on 44 magnetic insulators of 3d metals, HSE06 missed the measured gap, mostly an edge of absorption, by 0.7 eV on average, and was usually too wide."}, "notes": ["The least direct gap is taken within one spin.", "Excitations within a partly filled d shell can absorb light far below this gap.", "Coordinates of k are in the reciprocal axes of the conventional cell.", "The remaining notes are on the crystal's structure and ground state.", "r²SCAN+U can choose the wrong magnetic order, or give one to a crystal that really has none."], "caution": "The crystal's structure or ground state is in some doubt; see the notes after the results.", "structure": {"cell": {"a": 5.002, "c": 22.605}, "sites": [["Ba", "3a", 0, 0, 0], ["Ni", "3b", 0, 0, 0.5], ["Se", "6c", 0, 0, 0.2403], ["O", "6c", 0, 0, 0.3135], ["O", "18f", 0.0096, 0.3551, 0.8875]], "relaxed_in": "r²SCAN+U (U = 2.4 eV on Ni)", "starting_structure": "a calculated one from the Alexandria database"}, "values": {"band_gap_eV": 5.15, "gap_type": "indirect", "valence_top_at": "zone-boundary point k = (0.5, 0, 0.5)", "conduction_bottom_at": "Γ", "least_direct_gap_eV": 5.44, "least_direct_gap_at": "Γ", "sizes_of_the_largest_moments_within_atomic_spheres_μB": {"Ni": 1.75}}, "ground_state": {"method": "r²SCAN+U", "program": "dft", "energy_above_hull_meV_per_atom": 21, "band_gap_eV": 3.94, "magnetic_order": "ferromagnetic", "kind_of_order_is_decided_in_this_method": false}, "notes_on_the_results": {"notes": ["Both edges belong to the majority spin.", "The remaining notes are on the crystal's structure and ground state.", "The magnetic order is undecided, since the lowest states are too close to rank with confidence.", "The gap depends on the order: in r²SCAN+U and on the same k-points, another state, with opposed spins and no net moment, has a gap that is 0.06 eV wider."]}, "run_times": {"this_property": ["HSE06 single point with band energies (12 atoms, 32 k-points, bands at 2 k-points, spin-polarised): 38 s on 16 vCPUs (Intel Xeon)."]}}